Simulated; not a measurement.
{"formula": "LiGaH4", "space_group": "Cmcm", "property": "band gap", "method": {"name": "HSE06, without phonons or spin–orbit coupling, but for the values that name the coupling", "program": "dft", "known_error": "In our tests on crystals other than halides to which it gave 4 to 6 eV, HSE06 missed 14 measured band gaps by 0.4 eV on average, nearly always too narrow, and 28 edges of absorption by as much, either way."}, "notes": ["HSE06's band edges were sought on its k-mesh, at points where the ground state's bands lie at or near their edges, and where its own levels pointed to a narrower gap. So a place that symmetry doesn't fix is usually taken from those bands, and is only rough.", "Coordinates of k are in the reciprocal axes of the conventional cell."], "structure": {"cell": {"a": 6.435, "b": 6.862, "c": 6.113}, "sites": [["Li", "4c", 0, 0.0775, 0.25], ["Ga", "4c", 0, 0.6744, 0.25], ["H", "8f", 0, 0.1787, 0.5477], ["H", "8g", 0.1999, 0.544, 0.25]], "relaxed_in": "r²SCAN", "starting_structure": "a calculated one from the Materials Project"}, "values": {"band_gap_eV": 5.68, "gap_type": "indirect", "valence_top_at": "Γ", "conduction_bottom_at": "zone-boundary point k = (0, 1, 0)", "least_direct_gap_eV": 6.3, "least_direct_gap_at": "near k = (0.18, 0, 0)", "band_gap_with_spin_orbit_eV": 5.67}, "ground_state": {"method": "r²SCAN", "program": "dft", "energy_above_hull_meV_per_atom": 15, "band_gap_eV": 5.07, "magnetic_order": "none"}, "notes_on_the_results": {"notes": ["The gap with spin–orbit coupling is HSE06's, less the 0.01 eV that the coupling takes from the gap in r²SCAN on this structure."]}, "run_times": {"this_property": ["HSE06 single point with band energies (12 atoms, 45 k-points, bands at 8 k-points): 11 s on 16 vCPUs (Intel Xeon).", "r²SCAN+SOC single point with band energies (12 atoms, 72 k-points, with a search for the band edges over many further k-points): 4 s on 16 vCPUs (AMD EPYC).", "Together these used 4.0 vCPU-minutes.", "Of these, the runs added for a study of the band edges with spin–orbit coupling (methods run: r²SCAN+SOC) used 64 vCPU-seconds.", "A calculation may also rest on runs that weren't added for it."]}}